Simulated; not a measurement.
{"material": "ScRe₂ on O-terminated diamond(001)", "family": "contacts to diamond", "design": {"semiconductor": "diamond", "face": "(001)", "contact": "ScRe2", "termination": "O"}, "name": "ScRe₂ on O-terminated diamond(001)", "semiconductor": "diamond", "semiconductor_face": "(001)", "contact": "ScRe2", "contact_structure": "relaxed from COD 1522214", "contact_space_group": "P6_3/mmc", "spin": "none, so any magnetic order is left out", "terminating_element": "O", "segregated_element": null, "method": "Periodic cells of alternating semiconductor and contact, each with two interfaces and its own orientation of the contact, which takes the strain. The learned potential PET-MAD chose each cell's endings and arrangement. Our DFT code then relaxed all but the semiconductor's middle in r²SCAN (PAW, 480 eV). A barrier joins r²SCAN's Fermi level to the bulk's HSE06 band edges through the electrostatic potential in that middle, with spin–orbit coupling in the valence edge. It and the interface energy are means of the cell's two interfaces. The interface energy is against the bulk semiconductor and the strained contact, whose strain energy is the learned potential's, at the chemical potentials given, which are in the middle of any range that is left free, and against the pure element for any added atoms. That with no reservoir has each cell at the potentials that favour it least, of those that the two crystals allow. A relaxation has settled once its forces are under 0.12 eV/Å and the next step promises under 0.03 eV, or once they are under 0.35 eV/Å and two steps have gained under 0.03 eV.", "check_against_measurements": {"summary": "This method failed its comparison with measurements on such contacts. Against published hole barriers of 38 contacts on bare or terminated diamond, it was 0.62 eV off (root mean square), and 0.31 eV too high on average. The difference between two contacts or terminations was 0.66 eV off, which ties with the 0.67 eV of predicting none. Compounds and interface energies are unchecked. That comparison came before terminated faces were made to keep their order, and a rerun of most of those cases was no better. The calculated gap is 5.30 eV, against a measured 5.47 (as quoted by Baumann and Nemanich, Journal of Applied Physics 83, 2072, 1998). So these values are this method's, and aren't known to be a real contact's.", "properties": {}}, "notes": ["with one cell, the barrier is that of the arrangement found, and another search could give a different one", "the interface energy includes the added atoms' binding, against their own gas or crystal, so it can be negative", "every interface is clean and at 0 K; the search lets the outer 3 to 4 Å of each crystal mix, which for a reactive metal can take up most or all of the contact, as that may be only 11 Å thick", "the search is short and can miss the lowest arrangement, and the barriers have no image lowering or band bending", "the k-mesh is shifted to leave out the zone's centre, so states at a band's very edge aren't sampled; a negative barrier means that the Fermi level lies in the band, and its size is rough", "VASP supplied the band edges' small steps from the k-mesh to the true extrema, and the spin–orbit shift", "each face has one terminating atom for each of its outer atoms, and the search favoured arrangements that keep that layer on it under the contact"], "electron_barrier_eV": 3.44, "hole_barrier_eV": 1.85, "hse06_band_gap_eV": 5.3, "interface_energy_J_per_m2": -4.25, "interface_energy_with_no_reservoir_J_per_m2": -4.02, "values_are": "means over the cells", "cells_without_a_result": 0, "barrier_standard_error_eV": 0.52, "barrier_standard_error_is": "from the 0.52 eV by which such a contact's cells usually scatter", "chemical_potentials_against_the_elements_eV": {"C": 0.0, "Sc": -0.59, "Re": -0.3}, "cells": [{"contact_face": "(10-11)", "contact_strains_percent": [3.8, -4.3], "area_angstrom2": 50.7, "formula": "C160O16Re27Sc16", "electron_barrier_eV": 3.44, "hole_barrier_eV": 1.85, "interface_energy_J_per_m2": -4.25, "k_mesh": [6, 4, 1], "largest_force_eV_per_angstrom": 0.279, "relaxation_settled": true, "thickest_mixed_layer_angstrom": 0.0, "contact_atoms": 43, "contact_atoms_over_3.6_angstrom_from_the_semiconductors": 31, "structure_from_the_learned_potential": {"lattice_angstrom": [[-5.035, 0.0, 0.0], [-2.518, -10.071, 0.0], [1.252, -1.204, 34.682]], "species": ["Re", "Re", "Re", "Sc", "Re", "Sc", "Re", "Re", "Sc", "Sc", "O", "O", "O", "O", "O", "O", "O", "O", "C", "C", "C", "C", "C", "C", "C", "C", "C", "C", "C", "C", "C", "C", "C", "C", "C", "C", "C", "C", "C", "C", "C", "C", "C", "C", "C", "C", "C", "C", "C", "C", "C", "C", "C", "C", "C", "C", "C", "C", "C", "C", "C", "C", "C", "C", "C", "C", "C", "C", "C", "C", "C", "C", "C", "C", "C", "C", "C", "C", "C", "C", "C", "C", "C", "C", "C", "C", "C", "C", "C", "C", "C", "C", "C", "C", "C", "C", "C", "C", "C", "C", "C", "C", "C", "C", "C", "C", "C", "C", "C", "C", "C", "C", "C", "C", "C", "C", "C", "C", "C", "C", "C", "C", "C", "C", "C", "C", "C", "C", "C", "C", "C", "C", "C", "C", "C", "C", "C", "C", "C", "C", "C", "C", "C", "C", "C", "C", "C", "C", "C", "C", "C", "C", "C", "C", "C", "C", "C", "C", "C", "C", "C", "C", "C", "C", "C", "C", "C", "C", "C", "C", "C", "C", "C", "C", "C", "C", "C", "C", "O", "O", "O", "O", "O", "O", "O", "O", "Sc", "Sc", "Re", "Sc", "Re", "Re", "Sc", "Re", "Re", "Re", "Re", "Re", "Sc", "Sc", "Re", "Re", "Re", "Sc", "Sc", "Re", "Re", "Re", "Re", "Re", "Sc", "Sc", "Re", "Re", "Re", "Sc", "Sc", "Re", "Re"], "cartesian_positions_angstrom": [[-3.786, -8.426, -11.946], [-2.558, -0.864, -11.794], [-5.005, -0.869, -11.793], [-3.777, -3.591, -11.284], [-1.254, -4.876, -10.132], [-6.296, -8.235, -10.02], [-1.262, -2.514, -10.068], [-3.778, -9.774, -9.95], [-3.775, -6.34, -9.325], [-3.776, -1.272, -9.191], [-2.477, -5.044, -8.425], [-5.075, -5.045, -8.423], [-5.087, -7.579, -8.4], [-2.467, -7.581, -8.4], [-5.078, -2.534, -8.36], [-2.476, -2.536, -8.358], [-5.016, -10.025, -8.329], [-2.535, -10.024, -8.328], [-2.066, -5.031, -7.096], [-5.478, -5.034, -7.094], [-2.087, -7.573, -7.086], [-5.463, -7.573, -7.086], [-2.063, -2.522, -7.045], [-5.487, -2.512, -7.048], [-4.598, -10.042, -7.022], [-2.952, -10.045, -7.023], [-2.434, -6.293, -6.268], [-2.436, -3.782, -6.249], [-5.116, -6.296, -6.266], [-5.12, -3.775, -6.25], [-2.432, -1.257, -6.228], [-5.035, -8.803, -6.225], [-2.52, -8.803, -6.226], [-5.112, -1.252, -6.227], [-3.779, -3.785, -5.428], [-3.774, -6.289, -5.431], [-3.77, -1.266, -5.405], [-6.294, -8.869, -5.334], [-3.776, -8.731, -5.325], [-6.293, -6.3, -5.291], [-1.264, -3.787, -5.271], [-1.256, -1.251, -5.26], [-3.776, -5.037, -4.502], [-3.776, -2.527, -4.498], [-3.775, -7.523, -4.456], [-3.776, -0.016, -4.459], [-6.296, -7.566, -4.438], [-3.777, -10.046, -4.429], [-1.259, -5.042, -4.413], [-1.258, -2.517, -4.408], [-5.036, -10.071, -3.561], [-5.036, -7.553, -3.561], [-5.036, -5.036, -3.561], [-2.518, -10.071, -3.561], [-2.518, -7.553, -3.561], [-2.518, -5.036, -3.561], [-2.518, -2.518, -3.561], [-5.036, -2.518, -3.561], [-5.036, -8.812, -2.67], [-5.036, -6.294, -2.67], [-5.036, -3.777, -2.67], [-2.518, -8.812, -2.67], [-2.518, -6.294, -2.67], [-2.518, -3.777, -2.67], [-2.518, -1.259, -2.67], [-5.036, -1.259, -2.67], [-1.259, -1.259, -1.78], [-3.777, -8.812, -1.78], [-3.777, -6.294, -1.78], [-3.777, -1.259, -1.78], [-6.294, -8.812, -1.78], [-6.294, -6.294, -1.78], [-1.259, -3.777, -1.78], [-3.777, -3.777, -1.78], [-3.777, -10.071, -0.89], [-3.777, -7.553, -0.89], [-3.777, -5.036, -0.89], [-3.777, 0.0, -0.89], [-6.294, -7.553, -0.89], [-6.294, -5.036, -0.89], [-1.259, -2.518, -0.89], [-3.777, -2.518, -0.89], [-5.036, -2.518, 0.0], [-2.518, -10.071, 0.0], [-2.518, -7.553, 0.0], [-2.518, -2.518, 0.0], [-5.036, -10.071, 0.0], [-5.036, -7.553, 0.0], [-5.036, -5.036, 0.0], [-2.518, -5.036, 0.0], [-5.036, -1.259, 0.89], [-2.518, -8.812, 0.89], [-2.518, -6.294, 0.89], [-2.518, -1.259, 0.89], [-5.036, -8.812, 0.89], [-5.036, -6.294, 0.89], [-5.036, -3.777, 0.89], [-2.518, -3.777, 0.89], [-3.777, -3.777, 1.78], [-3.777, -1.259, 1.78], [-6.294, -8.812, 1.78], [-1.259, -3.777, 1.78], [-1.259, -1.259, 1.78], [-3.777, -8.812, 1.78], [-3.777, -6.294, 1.78], [-6.294, -6.294, 1.78], [-3.777, -2.518, 2.67], [-6.294, -10.071, 2.67], [-6.294, -7.553, 2.67], [-1.259, -2.518, 2.67], [-3.777, -10.071, 2.67], [-3.777, -7.553, 2.67], [-3.777, -5.036, 2.67], [-1.259, -5.036, 2.67], [-2.518, -5.036, 3.561], [-2.518, -2.518, 3.561], [-5.036, -10.071, 3.561], [-5.036, -5.036, 3.561], [-5.036, -2.518, 3.561], [-2.518, -10.071, 3.561], [-2.518, -7.553, 3.561], [-5.036, -7.553, 3.561], [-2.521, -3.777, 4.443], [-2.52, -6.298, 4.446], [-2.52, -8.814, 4.45], [-2.519, -1.256, 4.447], [-5.034, -1.261, 4.45], [-5.039, -8.807, 4.45], [-5.036, -6.292, 4.45], [-5.034, -3.777, 4.452], [-1.264, -1.266, 5.335], [-3.779, -8.81, 5.338], [-3.772, -1.265, 5.339], [-1.271, -3.785, 5.333], [-6.301, -6.286, 5.335], [-3.766, -3.782, 5.339], [-6.297, -8.807, 5.338], [-3.773, -6.287, 5.337], [-1.27, -2.527, 6.22], [-3.763, -2.522, 6.226], [-3.783, -10.072, 6.219], [-1.271, -5.04, 6.234], [-3.778, -7.547, 6.223], [-6.299, -7.545, 6.223], [-3.765, -5.038, 6.235], [-6.291, -10.071, 6.222], [-5.036, -2.515, 7.061], [-5.037, -5.049, 7.077], [-2.52, -10.043, 7.088], [-5.04, -7.583, 7.101], [-2.522, -7.531, 7.123], [-2.52, -0.017, 7.128], [-2.515, -2.516, 7.161], [-2.518, -5.038, 7.172], [-5.036, -3.784, 7.913], [-5.034, -1.244, 7.918], [-5.038, -6.317, 7.947], [-2.521, -8.735, 8.005], [-5.04, -8.875, 8.023], [-2.516, -1.261, 8.078], [-2.515, -3.776, 8.076], [-2.521, -6.298, 8.093], [-1.173, -3.785, 8.889], [-3.858, -3.784, 8.886], [-1.173, -1.258, 8.894], [-3.859, -1.259, 8.894], [-3.772, -8.803, 8.921], [-6.307, -8.804, 8.921], [-6.218, -6.301, 8.924], [-3.858, -6.293, 8.924], [-0.813, -2.533, 9.683], [-4.225, -2.534, 9.684], [-3.331, -10.052, 9.713], [-6.743, -10.055, 9.713], [-4.203, -5.023, 9.733], [-5.871, -5.03, 9.733], [-5.902, -7.569, 9.777], [-4.171, -7.564, 9.776], [-1.26, -2.567, 10.988], [-3.782, -2.566, 10.99], [-3.733, -10.051, 11.024], [-6.342, -10.05, 11.024], [-3.784, -5.018, 11.036], [-6.287, -5.016, 11.039], [-3.813, -7.522, 11.112], [-6.259, -7.52, 11.114], [-2.519, -1.224, 11.859], [-5.035, -6.226, 12.136], [-5.042, -2.802, 12.609], [-2.519, -4.302, 12.494], [-5.038, 0.014, 12.73], [-2.518, -7.683, 12.771], [-5.038, -8.984, 13.948], [-3.749, -1.63, 14.451], [-1.301, -1.633, 14.455], [-5.043, -4.142, 14.609], [-6.352, -6.442, 14.805], [-3.728, -6.44, 14.808], [-2.524, -9.16, 15.616], [-2.525, -3.852, 16.115], [-2.526, -0.586, 16.415], [-5.045, -7.908, 16.656], [-5.041, -5.276, 17.008], [-5.044, -2.13, 17.086], [-2.527, -6.76, 17.696], [-3.76, -9.528, 18.393], [-6.336, -9.528, 18.399], [-2.528, -1.856, 18.669], [-3.812, -4.25, 18.947], [-1.238, -4.248, 18.946], [-5.049, -7.014, 19.646], [-5.047, -1.58, 20.252], [-2.535, -8.497, 20.33], [-2.531, -5.873, 20.692], [-2.528, -3.122, 20.932], [-5.05, -9.922, 21.209], [-5.046, -4.603, 21.725], [-6.258, -7.332, 22.546], [-3.838, -7.328, 22.556]]}, "structure_relaxed_in_r2scan": {"lattice_angstrom": [[-5.035, 0.0, 0.0], [-2.518, -10.071, 0.0], [1.24, -1.123, 34.724]], "species": ["Re", "Re", "Re", "Sc", "Re", "Sc", "Re", "Re", "Sc", "Sc", "O", "O", "O", "O", "O", "O", "O", "O", "C", "C", "C", "C", "C", "C", "C", "C", "C", "C", "C", "C", "C", "C", "C", "C", "C", "C", "C", "C", "C", "C", "C", "C", "C", "C", "C", "C", "C", "C", "C", "C", "C", "C", "C", "C", "C", "C", "C", "C", "C", "C", "C", "C", "C", "C", "C", "C", "C", "C", "C", "C", "C", "C", "C", "C", "C", "C", "C", "C", "C", "C", "C", "C", "C", "C", "C", "C", "C", "C", "C", "C", "C", "C", "C", "C", "C", "C", "C", "C", "C", "C", "C", "C", "C", "C", "C", "C", "C", "C", "C", "C", "C", "C", "C", "C", "C", "C", "C", "C", "C", "C", "C", "C", "C", "C", "C", "C", "C", "C", "C", "C", "C", "C", "C", "C", "C", "C", "C", "C", "C", "C", "C", "C", "C", "C", "C", "C", "C", "C", "C", "C", "C", "C", "C", "C", "C", "C", "C", "C", "C", "C", "C", "C", "C", "C", "C", "C", "C", "C", "C", "C", "C", "C", "C", "C", "C", "C", "C", "C", "O", "O", "O", "O", "O", "O", "O", "O", "Sc", "Sc", "Re", "Sc", "Re", "Re", "Sc", "Re", "Re", "Re", "Re", "Re", "Sc", "Sc", "Re", "Re", "Re", "Sc", "Sc", "Re", "Re", "Re", "Re", "Re", "Sc", "Sc", "Re", "Re", "Re", "Sc", "Sc", "Re", "Re"], "cartesian_positions_angstrom": [[-3.764, -8.4, -11.991], [-2.536, -0.82, -11.79], [-5.003, -0.82, -11.794], [-3.771, -3.59, -11.252], [-1.255, -4.834, -10.1], [-6.29, -8.19, -10.131], [-1.253, -2.527, -10.063], [-3.776, -9.743, -9.909], [-3.772, -6.324, -9.346], [-3.773, -1.238, -9.198], [-2.48, -5.04, -8.423], [-5.066, -5.041, -8.423], [-5.074, -7.581, -8.43], [-2.47, -7.581, -8.43], [-5.066, -2.516, -8.368], [-2.481, -2.516, -8.368], [-5.026, -10.033, -8.31], [-2.523, -10.034, -8.313], [-2.062, -5.039, -7.094], [-5.483, -5.04, -7.094], [-2.085, -7.576, -7.107], [-5.459, -7.576, -7.107], [-2.056, -2.511, -7.053], [-5.487, -2.515, -7.051], [-4.594, -10.05, -7.012], [-2.955, -10.045, -7.014], [-2.433, -6.301, -6.274], [-2.43, -3.779, -6.258], [-5.113, -6.302, -6.272], [-5.111, -3.782, -6.256], [-2.432, -1.255, -6.222], [-5.035, -8.805, -6.231], [-2.523, -8.799, -6.23], [-5.118, -1.253, -6.227], [-3.77, -3.781, -5.436], [-3.773, -6.29, -5.44], [-3.777, -1.268, -5.41], [-6.296, -8.87, -5.337], [-3.779, -8.725, -5.329], [-6.291, -6.309, -5.288], [-1.253, -3.785, -5.267], [-1.255, -1.254, -5.248], [-3.777, -5.037, -4.509], [-3.777, -2.525, -4.5], [-3.776, -7.52, -4.459], [-3.777, -0.02, -4.462], [-6.295, -7.573, -4.438], [-3.777, -10.042, -4.428], [-1.259, -5.046, -4.416], [-1.259, -2.519, -4.404], [-5.036, -10.071, -3.561], [-5.036, -7.553, -3.561], [-5.036, -5.036, -3.561], [-2.518, -10.071, -3.561], [-2.518, -7.553, -3.561], [-2.518, -5.036, -3.561], [-2.518, -2.518, -3.561], [-5.036, -2.518, -3.561], [-5.036, -8.812, -2.67], [-5.036, -6.294, -2.67], [-5.036, -3.777, -2.67], [-2.518, -8.812, -2.67], [-2.518, -6.294, -2.67], [-2.518, -3.777, -2.67], [-2.518, -1.259, -2.67], [-5.036, -1.259, -2.67], [-1.259, -1.259, -1.78], [-3.777, -8.812, -1.78], [-3.777, -6.294, -1.78], [-3.777, -1.259, -1.78], [-6.294, -8.812, -1.78], [-6.294, -6.294, -1.78], [-1.259, -3.777, -1.78], [-3.777, -3.777, -1.78], [-3.777, -10.071, -0.89], [-3.777, -7.553, -0.89], [-3.777, -5.036, -0.89], [-3.777, 0.0, -0.89], [-6.294, -7.553, -0.89], [-6.294, -5.036, -0.89], [-1.259, -2.518, -0.89], [-3.777, -2.518, -0.89], [-5.036, -2.518, 0.0], [-2.518, -10.071, 0.0], [-2.518, -7.553, 0.0], [-2.518, -2.518, 0.0], [-5.036, -10.071, 0.0], [-5.036, -7.553, 0.0], [-5.036, -5.036, 0.0], [-2.518, -5.036, 0.0], [-5.036, -1.259, 0.89], [-2.518, -8.812, 0.89], [-2.518, -6.294, 0.89], [-2.518, -1.259, 0.89], [-5.036, -8.812, 0.89], [-5.036, -6.294, 0.89], [-5.036, -3.777, 0.89], [-2.518, -3.777, 0.89], [-3.777, -3.777, 1.78], [-3.777, -1.259, 1.78], [-6.294, -8.812, 1.78], [-1.259, -3.777, 1.78], [-1.259, -1.259, 1.78], [-3.777, -8.812, 1.78], [-3.777, -6.294, 1.78], [-6.294, -6.294, 1.78], [-3.777, -2.518, 2.67], [-6.294, -10.071, 2.67], [-6.294, -7.553, 2.67], [-1.259, -2.518, 2.67], [-3.777, -10.071, 2.67], [-3.777, -7.553, 2.67], [-3.777, -5.036, 2.67], [-1.259, -5.036, 2.67], [-2.518, -5.036, 3.561], [-2.518, -2.518, 3.561], [-5.036, -10.071, 3.561], [-5.036, -5.036, 3.561], [-5.036, -2.518, 3.561], [-2.518, -10.071, 3.561], [-2.518, -7.553, 3.561], [-5.036, -7.553, 3.561], [-2.522, -3.779, 4.448], [-2.519, -6.298, 4.448], [-2.519, -8.814, 4.451], [-2.52, -1.256, 4.447], [-5.038, -1.261, 4.452], [-5.037, -8.806, 4.45], [-5.037, -6.293, 4.451], [-5.037, -3.778, 4.456], [-1.268, -1.258, 5.34], [-3.779, -8.803, 5.341], [-3.772, -1.261, 5.34], [-1.274, -3.783, 5.343], [-6.301, -6.295, 5.341], [-3.767, -3.786, 5.346], [-6.295, -8.804, 5.341], [-3.773, -6.293, 5.34], [-1.271, -2.521, 6.227], [-3.768, -2.523, 6.228], [-3.78, -10.063, 6.224], [-1.274, -5.045, 6.237], [-3.775, -7.545, 6.238], [-6.294, -7.547, 6.24], [-3.769, -5.047, 6.242], [-6.292, -10.064, 6.223], [-5.038, -2.519, 7.07], [-5.041, -5.047, 7.086], [-2.518, -10.044, 7.094], [-5.034, -7.573, 7.123], [-2.518, -7.525, 7.142], [-2.519, -0.021, 7.129], [-2.52, -2.519, 7.166], [-2.52, -5.031, 7.182], [-5.036, -3.792, 7.928], [-5.038, -1.244, 7.917], [-5.038, -6.305, 7.968], [-2.514, -8.741, 8.012], [-5.034, -8.879, 8.023], [-2.518, -1.259, 8.081], [-2.52, -3.773, 8.093], [-2.518, -6.286, 8.108], [-1.184, -3.784, 8.902], [-3.854, -3.786, 8.904], [-1.177, -1.252, 8.895], [-3.86, -1.256, 8.893], [-3.768, -8.808, 8.926], [-6.298, -8.808, 8.928], [-6.224, -6.295, 8.947], [-3.85, -6.294, 8.945], [-0.807, -2.524, 9.674], [-4.228, -2.525, 9.677], [-3.328, -10.058, 9.726], [-6.738, -10.061, 9.725], [-4.198, -5.023, 9.77], [-5.874, -5.021, 9.769], [-5.899, -7.569, 9.78], [-4.167, -7.569, 9.78], [-1.255, -2.554, 10.972], [-3.774, -2.556, 10.971], [-3.74, -10.07, 11.042], [-6.327, -10.07, 11.04], [-3.794, -5.0, 11.089], [-6.276, -5.001, 11.088], [-3.812, -7.539, 11.113], [-6.256, -7.539, 11.113], [-2.516, -1.275, 11.864], [-5.034, -6.26, 12.168], [-5.031, -2.85, 12.571], [-2.516, -4.376, 12.661], [-5.036, 0.014, 12.739], [-2.515, -7.744, 12.735], [-5.036, -8.993, 13.916], [-3.754, -1.698, 14.45], [-1.289, -1.698, 14.455], [-5.046, -4.19, 14.664], [-6.348, -6.499, 14.836], [-3.734, -6.494, 14.843], [-2.522, -9.204, 15.643], [-2.527, -3.908, 16.166], [-2.524, -0.605, 16.391], [-5.043, -7.936, 16.662], [-5.046, -5.293, 17.023], [-5.041, -2.108, 17.108], [-2.526, -6.753, 17.717], [-3.762, -9.516, 18.414], [-6.327, -9.518, 18.417], [-2.525, -1.822, 18.691], [-3.808, -4.195, 18.974], [-1.242, -4.192, 18.971], [-5.044, -6.956, 19.67], [-5.045, -1.532, 20.276], [-2.524, -8.42, 20.365], [-2.528, -5.773, 20.726], [-2.527, -3.034, 20.998], [-5.043, -9.803, 21.211], [-5.046, -4.506, 21.741], [-6.265, -7.211, 22.553], [-3.83, -7.215, 22.551]]}}], "notes_on_the_results": {"notes": ["the search could add or remove atoms at the chemical potentials given, as if from a reservoir, and the interface energy includes what that gained; had the two crystals been their only source, with pure elements left over, the same cells would give −4.02 J/m², or less if those elements reacted in turn"]}, "run_times": ["structure search with the learned potential PET-MAD (219 atoms): 1,788 s on 16 vCPUs (AMD EPYC).", "r²SCAN relaxation in our DFT code (219 atoms): 512 s on 16 vCPUs (AMD EPYC).", "r²SCAN single point in our DFT code (219 atoms): 996 s on 16 vCPUs (AMD EPYC)."]}